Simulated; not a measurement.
{"formula": "YAl3N4", "space_group": "Cm", "property": "lattice thermal conductivity", "of": {"temperature_K": 300}, "method": {"name": "the phonons' Boltzmann equation with three-phonon, four-phonon and isotope scattering, and wave-like tunnelling between branches, on forces from r²SCAN", "program": "The DFT code, phono3py 4.13 and FourPhonon 1.3, with our own scripts for the force constants", "known_error": "In our test of r²SCAN near 300 K on 44 crystals that are bonded in three dimensions, it lay typically 13% above single crystals' measured values and 50% above polycrystals', and one in ten was off by a factor of 2."}, "notes": ["The conductivity is the ordered model's. Scattering by disorder is left out, so the disordered alloy's may be several times lower, above all where it mixes unlike masses.", "The conductivity is a mean over directions, for the perfect lattice as it is at 0 K, whether or not that survives to this temperature.", "The force constants were fitted to the forces in 178 randomly displaced supercells, with Born charges found by perturbation theory with r²SCAN.", "The strongest bonds set the cubic forces' share, which says little of a loosely held atom.", "The carriers' medians are weighted by the heat that each mode carries, and that of the free path needn't be the product of the other two. These medians follow whichever modes still carry the heat, so more scattering can raise them.", "The carriers' speed along a direction is only its part that way, and the figures that name no direction are of the mean.", "Branches are counted from the lowest at each wavevector.", "The phonons' mesh has 1,350 wavevectors, and a listed mode's share of the heat is that of all its equivalent wavevectors together. The modes nearest Γ also stand for the longer waves that the mesh misses, so their shares, and those of the lowest frequencies, depend on the mesh.", "The grains' walls are taken to scatter every phonon.", "Wavevectors q are in the reciprocal axes of the conventional cell.", "The remaining notes are on the crystal's structure and ground state.", "The gap in r²SCAN is typically 20 to 30% too narrow, by our tests."], "values": {"conductivity_W_per_m_K": 28, "conductivity_by_axis_W_per_m_K": {"a": 23, "b": 43, "c": 20}, "principal_conductivities_W_per_m_K": [19, 23, 43], "isotopically_pure_conductivity_W_per_m_K": 28, "conductivity_in_100_nm_grains_W_per_m_K": 16, "lattice_thermal_diffusivity_mm2_per_s": 12, "isochoric_heat_capacity_MJ_per_m3_K": 2.3, "heat_carriers": {"median_free_path_nm": 59, "median_speed_km_per_s": 3.9, "median_lifetime_ps": 15, "percent_of_heat_capacity_that_carries_half_the_heat": 2.4}, "heat_carriers_along_the_best_direction": {"median_speed_km_per_s": 3.3, "median_lifetime_ps": 13, "percent_of_heat_capacity_that_carries_half_the_heat": 2.6}, "heat_carriers_along_the_worst_direction": {"median_speed_km_per_s": 2.6, "median_lifetime_ps": 16, "percent_of_heat_capacity_that_carries_half_the_heat": 0.89}, "frequency_below_which_heat_is_carried_cm-1": {"50%": 109, "90%": 319}, "percent_of_heat_by_frequency_cm-1": {"0 to 50": 14, "50 to 100": 31, "100 to 150": 21, "150 to 200": 9, "200 to 250": 7, "250 to 300": 6, "300 to 350": 5, "350 to 400": 3, "over 400": 4}, "percent_of_heat_by_branch": {"1": 19, "2": 29, "3": 23, "4": 4, "5": 4, "6": 6, "7 to 24": 15}, "modes_that_carry_the_most_heat": [{"branch": 3, "at": "q = (0, 1/15, 0)", "equivalent_wavevectors": 2, "frequency_cm-1": 60, "speed_km_per_s": 8.4, "lifetime_ps": 98, "percent_of_heat": 3.1}, {"branch": 3, "at": "q = (1/5, 0, −1/9)", "equivalent_wavevectors": 2, "frequency_cm-1": 58, "speed_km_per_s": 8.0, "lifetime_ps": 66, "percent_of_heat": 1.8}, {"branch": 3, "at": "q = (1/5, 1/15, 0)", "equivalent_wavevectors": 4, "frequency_cm-1": 76, "speed_km_per_s": 7.9, "lifetime_ps": 38, "percent_of_heat": 1.7}, {"branch": 2, "at": "q = (1/5, 1/15, −1/9)", "equivalent_wavevectors": 4, "frequency_cm-1": 44, "speed_km_per_s": 4.5, "lifetime_ps": 85, "percent_of_heat": 1.3}, {"branch": 2, "at": "q = (1/5, 1/15, 0)", "equivalent_wavevectors": 4, "frequency_cm-1": 43, "speed_km_per_s": 4.8, "lifetime_ps": 75, "percent_of_heat": 1.3}, {"branch": 2, "at": "q = (1/5, 0, 0)", "equivalent_wavevectors": 2, "frequency_cm-1": 27, "speed_km_per_s": 4.2, "lifetime_ps": 180, "percent_of_heat": 1.2}, {"branch": 2, "at": "q = (0, 1/15, 0)", "equivalent_wavevectors": 2, "frequency_cm-1": 29, "speed_km_per_s": 4.5, "lifetime_ps": 130, "percent_of_heat": 1.2}, {"branch": 3, "at": "q = (1/5, 0, 0)", "equivalent_wavevectors": 2, "frequency_cm-1": 54, "speed_km_per_s": 8.2, "lifetime_ps": 45, "percent_of_heat": 1.2}], "heat_capacity_weighted_anharmonic_linewidth_percent_of_frequency": 0.61, "cubic_forces_at_classical_thermal_displacements_percent_of_harmonic": 13, "four_phonon_percent_of_heat_carrying_phonons_scattering": 2, "tunnelling_percent_of_conductivity": 0}, "structure": {"cell": {"a": 11.845, "b": 3.27, "c": 5.734, "beta": 118.32}, "sites": [["Y", "2a", 0, 0, 0], ["Al", "2a", 0.236, 0, 0.8851], ["Al", "2a", 0.4981, 0, 0.4855], ["Al", "2a", 0.7509, 0, 0.4139], ["N", "2a", 0.0531, 0, 0.6809], ["N", "2a", 0.3038, 0, 0.2897], ["N", "2a", 0.5733, 0, 0.2668], ["N", "2a", 0.7878, 0, 0.784]], "relaxed_in": "r²SCAN", "starting_structure": "an ordered model of a disordered alloy, made by putting other elements into a structure from the Materials Project or the Crystallography Open Database and relaxing it with the learned potential PET-OMat"}, "ground_state": {"method": "r²SCAN", "program": "dft", "energy_above_hull_meV_per_atom": 276, "magnetic_order": "none"}, "notes_on_the_results": {"notes": ["The direction of the lowest principal value lies 8° from the normal to a and b.", "The conductivity would be 3% higher without four-phonon scattering, and 6% lower in the relaxation-time approximation.", "Our own correction for the longest sound waves, which phono3py's mesh samples poorly, gives 10% of the conductivity.", "A separate calculation of its harmonic spectrum, by frozen waves, found no imaginary mode at its own wavevectors."]}, "run_times": {"this_property": ["Drawing of randomly displaced supercells: 1 s on 4 vCPUs (Intel Xeon).", "r²SCAN single point, 182 runs: from 4 s (24 atoms, 2×2×2 k-mesh) to 17 s (40 atoms, 12 k-points) on 4 vCPUs, summing to 29 min.", "r²SCAN DFPT permittivity and Born charges with their ground state (8 atoms, 96 k-points, further k-points of its own for the field's response): 7 s on 16 vCPUs (AMD EPYC).", "phono3py and FourPhonon, phonon Boltzmann transport with three-phonon scattering and randomly sampled four-phonon processes, after a fit of force constants to given forces (8 atoms, 1,350 three-phonon q-points): 7.3 min on 16 vCPUs (AMD EPYC).", "Together these used 3.9 vCPU-hours."]}}